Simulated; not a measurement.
{"formula": "CoNbO4", "space_group": "C2/m", "property": "self-trapping of a carrier as a small polaron", "of": {"carrier": "hole"}, "method": {"name": "r²SCAN supercell at one k-point, searched from several distortions in PBEsol, with the carrier's self-interaction avoided by taking its energy from an orbital of the distorted, neutral cell and its forces from a run with a twentieth of it, and corrected for the cell's size", "program": "VASP 6.6.1, with our DFT code for the permittivities, and pydefect 0.10.1 for the correction", "known_error": "In 34 cases in oxides and halides, of which only three were free holes, it agreed with measurement on whether a carrier traps itself."}, "notes": ["The remaining notes are on the crystal's structure and ground state.", "The gap in r²SCAN is typically 20 to 30% too narrow, by our tests."], "caution": "The crystal's structure or ground state is in some doubt; see the notes after the results.", "values": {"trapping_energy_eV": null}, "structure": {"cell": {"a": 12.076, "b": 3.794, "c": 6.447, "beta": 107.84}, "sites": [["Co", "4i", 0.2047, 0, 0.3278], ["Nb", "4i", 0.1048, 0, 0.7371], ["O", "4i", 0.0571, 0, 0.3623], ["O", "4i", 0.1438, 0, 0.0272], ["O", "4i", 0.2635, 0, 0.6384], ["O", "4i", 0.3582, 0, 0.3021]], "relaxed_in": "r²SCAN", "starting_structure": "a measured one from the Crystallography Open Database"}, "ground_state": {"method": "r²SCAN", "program": "our DFT code", "energy_above_hull_meV_per_atom": 38, "magnetic_order": "none"}, "notes_on_the_results": {"notes": ["The supercell has 96 atoms, and its images lie 10.0 Å apart. In that cell, at one mean-value k-point, away from Γ, VASP relaxed eight starting distortions with PBEsol, in which none gave a state that counts as trapped, and then the likeliest of them with r²SCAN. In r²SCAN, at that k-point, the undistorted cell's highest filled orbital is 72% on Co and 24% on O, counting only what lies within spheres about the atoms. The hole's level is the energy of the highest filled orbital of the distorted, neutral cell.", "No starting structure that finished left the hole localised.", "The remaining notes are on the crystal's structure and ground state.", "Learned potentials relaxed some other structures of this formula and put them higher, and DFT didn't calculate them, so one may still be lower."]}, "run_times": {"this_property": ["Our DFT code, r²SCAN single point (12 atoms, 72 k-points): 6 s on 4 vCPUs (AMD EPYC).", "Our DFT code, r²SCAN DFPT Γ-point phonons, permittivity and Born charges with their ground state (12 atoms, 160 k-points, further k-points of its own for the field's response): 1.7 min on 16 vCPUs (AMD EPYC).", "pydefect, finite-size charge corrections, 2 runs: 2 to 3 s each on 4 vCPUs."]}}